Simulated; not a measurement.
{"formula": "PdZn5", "space_group": "Pmmn", "property": "Bader charges", "method": {"name": "r²SCAN, with Bader's analysis of the density", "program": "our DFT code", "known_error": "In our tests on over 100 crystals, our DFT code's and VASP's mean charges of an element differed by 0.01 e in the median, and by about 0.3 e at most, in perchlorates, where our DFT code's match a calculation with all the electrons."}, "notes": ["Sites are numbered by element in the order of the structure's list, and are given only where an element's atoms differ by 0.05 e or more.", "A Bader charge is not an oxidation state: in a salt it's usually smaller, and in an alloy it also counts how the atoms share the space.", "Our own script averages the atoms' charges, and gives any maximum of the density on a bond between two like atoms of a non-metal or metalloid to those atoms.", "Electrons between the atoms, as in an electride, count as an atom's unless the density has a maximum there."], "caution": "The crystal's structure or ground state is in some doubt; see the notes after the results.", "structure": {"origin_choice": 2, "cell": {"a": 3.733, "b": 8.224, "c": 5.436}, "sites": [["Pd", "2a", 0.25, 0.25, 0.1298], ["Zn", "2a", 0.25, 0.25, 0.6317], ["Zn", "4e", 0.25, 0.5824, 0.6247], ["Zn", "4e", 0.25, 0.5837, 0.1223]], "relaxed_in": "r²SCAN", "starting_structure": "a calculated one from the Alexandria database"}, "values": {"mean_charges_e": {"Pd": -0.67, "Zn": 0.13}, "charges_of_unlike_sites_e": {"Zn1": 0.09, "Zn2": 0.13, "Zn3": 0.16}, "mean_basin_volumes_Å3": {"Pd": 17.6, "Zn": 13.2}}, "ground_state": {"method": "r²SCAN", "program": "our DFT code", "energy_above_hull_meV_per_atom": 48, "magnetic_order": "none"}, "notes_on_the_results": {"notes": ["The remaining notes are on the crystal's structure and ground state.", "The crystal's relaxation began in space group P2_1/m with 12 atoms in the primitive cell, and ended within 0.03 Å of the higher symmetry of space group Pmmn.", "Another structure of this formula, one from Alexandria in space group P-62m, lies 25 meV per atom below the crystal."]}, "run_times": {"this_property": ["Our DFT code, r²SCAN single point with Bader charges (12 atoms, 550 k-points): 10 s on 16 vCPUs (AMD EPYC)."]}}